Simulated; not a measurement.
{"formula": "GdI3·9H2O", "space_group": "Pmmn", "property": "refractive index and optical absorption", "method": {"name": "r²SCAN+rVV10 by independent particles, moved to HSE06's gap, without excitons, local fields, phonons or spin–orbit coupling", "program": "dft", "known_error": "We have no test on magnets, and in our tests on 54 other crystals with direct gaps over 1.2 eV, it missed the refractive index measured below the gap by 3% on average."}, "notes": ["In a magnet one shift for all transitions is crude, and those within an ion's own shell, which colour many such crystals, are missing. If p, d or f levels of I form a band edge, spin–orbit coupling mixes them, which can brighten a weak or forbidden transition, though not one that parity forbids. r²SCAN+rVV10 misplaces the f levels of Gd, so the transitions from or to them are unreliable.", "Spin–orbit coupling, which is left out, narrows the band gap by an estimated 0.37 eV, and may move the onsets by as much.", "The onsets rest on HSE06's gap, which is too narrow in such crystals, and leave out excitons, which lower a real edge and so take back much of that error, or reverse it. In our two tests, that gap lay 0.3 and 0.4 eV above the measured edge of absorption.", "Coordinates of k are in the reciprocal axes of the conventional cell.", "The remaining notes are on the crystal's structure and ground state.", "In a crystal of molecules, the gap in r²SCAN+rVV10 was typically 35 to 45% narrower than by G₀W₀ in our tests.", "With spin–orbit coupling a gap in r²SCAN+rVV10 is usually too narrow, so it needn't be nearer the real one than the gap without.", "r²SCAN+rVV10 can choose the wrong magnetic order, or give one to a crystal that really has none."], "caution": "The crystal's structure or ground state is in some doubt; see the notes after the results.", "structure": {"origin_choice": 2, "cell": {"a": 7.796, "b": 11.461, "c": 8.771}, "sites": [["Gd", "2a", 0.25, 0.25, 0.1578], ["O", "2a", 0.25, 0.25, 0.8784], ["O", "4e", 0.25, 0.063, 0.2907], ["O", "4f", 0.0431, 0.25, 0.3659], ["O", "8g", 0.0364, 0.1195, 0.0546], ["H", "4e", 0.25, 0.0532, 0.4013], ["H", "4e", 0.25, 0.1815, 0.8124], ["H", "4e", 0.25, 0.5157, 0.2498], ["H", "8g", 0.03, 0.6822, 0.6177], ["H", "8g", 0.0357, 0.6468, 0.0291], ["H", "8g", 0.0397, 0.5768, 0.8768], ["I", "2b", 0.25, 0.75, 0.2144], ["I", "4e", 0.25, 0.5107, 0.6704]], "relaxed_in": "r²SCAN+rVV10", "starting_structure": "a measured one from the Crystallography Open Database"}, "values": {"refractive_index_at_long_wavelengths": 1.64, "electronic_permittivity": 2.7, "refractive_index_at_589_nm": 1.67, "refractive_index_at_589_nm_by_polarisation": {"along a": 1.65, "along b": 1.68, "along c": 1.67}, "birefringence_at_long_wavelengths": 0.034, "birefringence_at_589_nm": 0.036, "abbe_number": 41, "onset_of_direct_absorption_at_1_per_μm_eV": 5.51, "onset_above_band_gap_eV": 0.2, "onset_of_direct_absorption_at_10_per_μm_eV": 6.67, "direct_absorption_at_589_nm_per_μm": 0, "efficiency_of_an_ideal_solar_cell_0.5_μm_thick_by_direct_absorption_percent": 0.0}, "ground_state": {"method": "r²SCAN+rVV10", "program": "dft", "energy_above_hull_meV_per_atom": 0, "magnetic_order": "ferromagnetic", "kind_of_order_is_decided_in_this_method": false}, "notes_on_the_results": {"notes": ["Every transition is moved up by 1.37 eV, which makes the least direct gap 5.34 eV, as in HSE06. The band gap in HSE06 is 5.31 eV, and without phonons nothing is absorbed between the two.", "The transition across r²SCAN+rVV10's least direct gap, at the zone-boundary point k = (0, 0, 0.5), is forbidden or nearly so: its Kane energy 2|p|²/m is under 0.01 eV. The first transition at that point whose mean Kane energy is 1 eV or more lies 1.58 eV higher.", "The polarisations' onsets lie close together: their spread, from where one reaches 1 per μm to where all do, is 0.08 eV.", "Up to 12 eV, the mean ε₂, smoothed by 0.1 eV, has peaks of 4.9 at 8.0 eV and 4.0 at 9.9 eV.", "The remaining notes are on the crystal's structure and ground state.", "The magnetic order is undecided, since the lowest states are too close to rank with confidence. The spins lie 7.5 Å or more apart and hardly couple, so they would be paramagnetic at all but the lowest temperatures.", "The ground state's band edges weren't searched for again with spin–orbit coupling, so its gap with that may be too wide."]}, "run_times": {"this_property": ["HSE06 single point with band energies (62 atoms, 8 k-points, bands at 5 k-points, spin-polarised): 85 s on 32 vCPUs (Intel Xeon).", "r²SCAN+rVV10 single point with independent-particle optics (62 atoms, 72 k-points, 36-point k-mesh for the optics, 345 bands, k·p interpolation between the k-points, spin-polarised): 3.9 min on 16 vCPUs (Intel Xeon).", "r²SCAN+rVV10 single point with independent-particle optics (62 atoms, 72 k-points, 1 k-point for the optics, 126 empty bands, spin-polarised): 4.8 min on 16 vCPUs (Intel Xeon).", "Together these used 3.1 vCPU-hours."]}}